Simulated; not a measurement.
{"formula": "TaRu3Al2", "space_group": "P4/mmm", "property": "plasma frequency and Fermi velocity", "method": {"name": "r²SCAN", "program": "The DFT code and BoltzTraP2 26.3.1", "known_error": "In our tests on 28 metals, its plasma frequencies missed the measured ones by 13% in the median and were mostly too high, most of all in the magnets Fe and FeSn, at 1.7 and 2.6 times the measured."}, "notes": ["BoltzTraP2 interpolated the bands from 1397 irreducible k-points. The sums over the Fermi surface are at 300 K, without spin–orbit coupling. The plasma frequency is Drude's, unscreened. All electrons are taken to have one mean free path λ, which isn't calculated. Correlations that make electrons heavier are left out."], "structure": {"cell": {"a": 3.072, "c": 9.01}, "sites": [["Ta", "1a", 0, 0, 0], ["Ru", "1d", 0.5, 0.5, 0.5], ["Ru", "2h", 0.5, 0.5, 0.1707], ["Al", "2g", 0, 0, 0.3439]], "relaxed_in": "r²SCAN", "starting_structure": "a calculated one from the Alexandria database"}, "values": {"plasma_frequency_eV": 4.89, "rms_fermi_velocity_1e5_m_per_s": 6.42, "resistivity_times_mean_free_path_1e-16_ohm_m2": 14.3, "lowest_plasma_frequency_eV": 4.61, "highest_plasma_frequency_eV": 5.02, "resistivity_times_mean_free_path_along_best_axis_1e-16_ohm_m2": 13.6, "resistivity_times_mean_free_path_along_worst_axis_1e-16_ohm_m2": 14.6}, "ground_state": {"method": "r²SCAN", "program": "dft", "energy_above_hull_meV_per_atom": 52, "magnetic_order": "none"}, "notes_on_the_results": {"notes": ["The plasma frequency is 5.02 eV in the ab plane and 4.61 along c, with a root mean square of 4.89. On their own k-mesh, these sums have 0.31 states per eV and atom at the Fermi level.", "The resistivity times λ is 14.6 × 10⁻¹⁶ Ω m² in the ab plane and 13.6 along c, with a harmonic mean of 14.3."]}, "run_times": {"this_property": ["r²SCAN single point with band energies, 5 runs (6 atoms, 486 k-points): from 9 s (bands at 98 k-points) to 19 s (bands at 320 k-points) on 4 vCPUs (AMD EPYC), summing to 77 s.", "r²SCAN single point with band energies, 2 runs (6 atoms, 486 k-points): 6 s (bands at 528 k-points) and 10 s (bands at 1,397 k-points) on 16 vCPUs (AMD EPYC).", "BoltzTraP2, band interpolation and Boltzmann transport, 4 runs (6 atoms, 6 bands): from 12 s (98 irreducible k-points) to 22 s (1,397 irreducible k-points) on 4 vCPUs (AMD EPYC), summing to 58 s.", "Together these used 13 vCPU-minutes."]}}